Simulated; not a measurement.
{"formula": "Mg3CdTe4", "space_group": "P-43m", "property": "a calculation that gave no result", "of": {"calculation": "a search for hops in a learned potential", "settings": {"ion": "Te", "by": "interstitial"}}, "method": {"name": "a search for hops in a learned potential, for the crystal as relaxed in r²SCAN+rVV10", "program": "UPET 0.3.1, and the DFT code"}, "notes": ["The remaining notes are on the crystal's structure and ground state.", "The gap in r²SCAN+rVV10 is typically 20 to 30% too narrow, by our tests.", "With spin–orbit coupling a gap in r²SCAN+rVV10 is usually too narrow, so it needn't be nearer the real one than the gap without."], "structure": {"cell": {"a": 6.458}, "sites": [["Mg", "3c", 0, 0.5, 0.5], ["Cd", "1a", 0, 0, 0], ["Te", "4e", 0.253, 0.253, 0.253]], "relaxed_in": "r²SCAN+rVV10", "starting_structure": "an ordered model of a disordered alloy, made by putting other elements into a structure from the Materials Project or the Crystallography Open Database and relaxing it with the learned potential PET-OMat"}, "ground_state": {"method": "r²SCAN+rVV10", "program": "dft", "energy_above_hull_meV_per_atom": 2, "magnetic_order": "none"}, "notes_on_the_results": {"notes": ["No barrier is given for interstitial Te, since the learned potential PET-MAD lets the extra Te bond to another, as a neutral atom would and an ion wouldn't, so it may have missed the ion's own hops. So DFT had no sound path to calculate. The search ran in the learned potential PET-MAD, in a supercell of 64 atoms that repeats every 12.9 Å, with the crystal's lattice held. The interstitial and its saddles were then relaxed again in a cell of 256 atoms (22.4 Å), whose energies are given. The potential has no notion of charge. The interstitial can rest in several forms. Form A is a pair of Te atoms 2.78 Å apart that share one Te site. Form B, which is 0.10 eV higher, is a pair of Te atoms 2.79 Å apart that share one Te site. Energies are counted from the interstitial's lowest form. The interstitial's lowest hops are one from form A to form A, in which 3 atoms move together, by 1.83, 1.42 and 1.42 Å, with its saddle at 0.28 eV; one from form A to form A, in which 3 atoms move together, by 1.74, 1.44 and 1.44 Å, at 0.44 eV; one from form A to form B, in which 2 atoms move together, by 1.92 and 0.86 Å, at 0.47 eV; one from form B to form B, in which 3 atoms move together, by 1.75, 1.43 and 1.43 Å, at 0.49 eV; one from form B to form B, in which 2 atoms move together, by 1.88 and 0.89 Å, at 0.52 eV. Of 22 candidate hops, 16 were followed to a saddle, and 8 of those proved to be several hops in a row. As the potential relaxes them, without DFT, the hops that it followed to a saddle cross the crystal along ⟨110⟩ at 0.44 eV. That figure doesn't count as a value. Every barrier, place, length and energy here, but the perfect crystal's, comes from structures that the learned potential relaxed and DFT didn't. In the supercell the potential has 0.46 eV for the saddle that limits its own easiest path, and on the same structures, with no atom moved, a second potential, PET-OMat, has 0.36 eV."]}, "run_times": {"this_calculation": ["The learned potential PET-MAD, relaxations and nudged elastic bands for an interstitial's hops (65 atoms, at least 16 paths, minima and saddles relaxed again with 257 atoms): 23 min on 16 vCPUs (AMD EPYC)."]}}